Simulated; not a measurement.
{"formula": "Am2OI3", "space_group": "C2/m", "property": "plasma frequency and Fermi velocity", "method": {"name": "r²SCAN+rVV10", "program": "The DFT code and BoltzTraP2 26.3.1", "known_error": "In our tests on 28 metals, its plasma frequencies missed the measured ones by 13% in the median and were mostly too high, most of all in the magnets Fe and FeSn, at 1.7 and 2.6 times the measured."}, "notes": ["BoltzTraP2 interpolated the bands from 448 irreducible k-points. The sums over the Fermi surface are at 300 K, without spin–orbit coupling. The plasma frequency is Drude's, unscreened. All electrons are taken to have one mean free path λ, which isn't calculated. Correlations that make electrons heavier are left out.", "In reality an actinide's 5f bands are much changed by spin–orbit coupling and by correlation, which are left out, so these figures are only a rough guide wherever those bands reach the Fermi level.", "These are the figures of the magnetic order that is given, and can change much with that order.", "The remaining notes are on the crystal's structure and ground state.", "Nearly all the compounds of Am from which the hull is built are copies of like elements' compounds, so a missing competing phase is likelier than usual.", "A partly filled 5f shell has several states in r²SCAN, and a calculation can end in one that is up to 0.1 eV per atom above the lowest, with another gap and another ranking of the magnetic orders. In our tests, r²SCAN's volumes for metals with moments on americium ran from 4 to 15% too large. In our tests against measurement, r²SCAN bound trivalent americium too weakly, by about 0.8 eV for each Am atom, and tetravalent by 0.4. So it can make americium divalent where it really isn't.", "The ground state's moments on americium are the spins alone, without the orbital moments that spin–orbit coupling brings. In trivalent americium, the usual kind, the orbital moment cancels the spin, so americium may really have no moment.", "DFT can miss strong correlation in the 5f bands of americium, so the real states at the Fermi level may be quite different.", "Without a U, r²SCAN+rVV10 can turn an insulating oxide or halide with moments into a metal.", "r²SCAN+rVV10 can give a metal moments that are too large, or that the real one lacks, and can choose the wrong order."], "caution": "The crystal's structure or ground state is in some doubt; see the notes after the results.", "structure": {"cell": {"a": 18.337, "b": 4.15, "c": 11.73, "beta": 120.27}, "sites": [["Am", "4i", 0.0775, 0, 0.4534], ["Am", "4i", 0.3719, 0, 0.2204], ["O", "4i", 0.0679, 0, 0.6453], ["I", "4i", 0.1611, 0, 0.0113], ["I", "4i", 0.275, 0, 0.3806], ["I", "4i", 0.4506, 0, 0.7707]], "relaxed_in": "r²SCAN+rVV10", "starting_structure": "a guess, made by putting other elements into a known structure and scaling its cell"}, "values": {"plasma_frequency_eV": 0.41, "rms_fermi_velocity_1e5_m_per_s": 0.53, "resistivity_times_mean_free_path_1e-16_ohm_m2": 173, "lowest_plasma_frequency_eV": 0.22, "highest_plasma_frequency_eV": 0.55, "resistivity_times_mean_free_path_along_best_axis_1e-16_ohm_m2": 106, "resistivity_times_mean_free_path_along_worst_axis_1e-16_ohm_m2": 442, "spin_polarisation_of_current_percent": 100}, "ground_state": {"method": "r²SCAN+rVV10", "program": "dft", "energy_above_hull_meV_per_atom": 86, "magnetic_order": "ferromagnetic", "kind_of_order_is_decided_in_this_method": false}, "notes_on_the_results": {"notes": ["The plasma frequency is 0.55 eV along b, 0.40 at 11° from the normal to the ab plane and 0.22 at 11° from a, with a root mean square of 0.41.", "The resistivity times λ is 106 × 10⁻¹⁶ Ω m² along b, 179 at 14° from the normal to the ab plane and 442 at 14° from a, with a harmonic mean of 173.", "The mean plasma frequency is 0.41 eV for the majority spin and 0.00 eV for the minority spin, which add in squares. In these sums the two spins have 0.74 and 0.00 states per eV and atom. With one relaxation time, the current's spin polarisation is 100%, in favour of the majority spin.", "The remaining notes are on the crystal's structure and ground state.", "The magnetic order is undecided, since the lowest states are too close to rank with confidence."]}, "run_times": {"this_property": ["r²SCAN+rVV10 single point with band energies, 6 runs (12 atoms, 288 k-points, spin-polarised): from 3.9 min to 6.3 min (both of those: bands at 320 k-points) on 16 vCPUs (Intel Xeon), summing to 30 min.", "BoltzTraP2, band interpolation and Boltzmann transport, 3 runs (12 atoms, 12 bands): from 4 s (64 irreducible k-points) to 4 s (448 irreducible k-points) on 4 vCPUs (AMD EPYC), summing to 12 s.", "Together these used 8.1 vCPU-hours."]}}